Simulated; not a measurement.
{"material": "amorphous SiO₂/largely crystalline HfO₂ with an oxide layer of 50% Lu and 50% Sr", "family": "dipole layers between amorphous silica and largely crystalline hafnia", "design": {"dopant": "Sr", "codopant": "Lu", "share": 50}, "added_cations_1e14_per_cm2": {"Lu": 3.63, "Sr": 3.63}, "method": "Learned potentials made this structure. NEP89 quenched the two films, and PET-MAD relaxed them, and then, with every mass set to 25 u, melted the middle of the stack at 5000 K, held it at 3200 K for 4.5 ps, cooled it to 1400 K in 9 ps and then to 100 K, and relaxed it. r²SCAN at 500 eV (PAW, Γ point, dipole correction) then relaxed it for up to 12 steps, towards 0.12 eV/Å. Atoms tagged 0 stayed where the potentials put them, and those tagged 2 moved as one body. The undoped stacks' and crystalline oxides' values were calculated beforehand in the DFT code, with the same PAW files. A threshold shift is the vacuum step of a blank, which is the same stack with a layer of HfO₂, less this stack's.", "check_against_measurements": "This method missed its check: for six elements, differences between mean shifts were 0.32 V off, where 0.25 was allowed and predicting no change gives 0.44. That supports a large change's direction, and not its size. The other quantities are unchecked. No measured shift was compared for Lu. Measured with Sr alone, in other stacks: the most negative of five caps of unknown dose (Kirsch et al., Applied Physics Letters, 2008), whose shifts were 0.25 to 0.6 V in size (Sivasubramani et al., VLSI Symposium 2007).", "limits": "There is no silicon channel, gate metal or fixed charge, and the layer was put at the interface by hand. The potentials have no explicit long-range electrostatics. PET-MAD's energies favour large dipoles more than r²SCAN's do, so it probably exaggerates differences between layers. The slab's free faces can set its gap. The melt's height is fixed by an assumed volume for each oxide, which the added thickness mostly repeats.", "note": "This is one small glass. Its step scatters from glass to glass by 0.6 to 1.2 V, depending on the layer, so only the mean of many is a prediction. A state's shares are as the DFT code divides it among the atoms, and another division would give other shares.", "zero_of_the_shifts": "The blank only adds HfO₂ to HfO₂, which should shift nothing, yet its vacuum step lies 0.26 ± 0.05 V from that of the stack with no layer, for an unknown cause. So the zero of these shifts is unsure by about that much, and those from the blank were mostly more negative than the measured ones.", "threshold_shift_of_all_cells_V": {"mean": -0.801, "standard_error": 0.08, "cells": 128, "mean_from_the_stack_with_no_layer": -0.537}, "r2SCAN": {"vacuum_step_hafnia_less_silica_eV": 0.091, "slab_gap_eV": 3.864, "highest_filled_state_shares": {"O": 0.95, "Si": 0.0, "Hf": 0.04, "Sr": 0.01, "Lu": 0.01}, "lowest_empty_state_shares": {"O": 0.68, "Si": 0.28, "Hf": 0.01, "Sr": 0.02, "Lu": 0.02}, "threshold_shift_V": -1.68, "largest_force_left_eV_per_angstrom": 0.163, "dopants": {"Lu": {"effective_coordination_number": 5.27, "oxygen_bond_angstrom": 2.179, "share_of_its_oxygens_on_Si": 0.53, "share_of_its_oxygens_on_Hf": 0.47}, "Sr": {"effective_coordination_number": 5.61, "oxygen_bond_angstrom": 2.548, "share_of_its_oxygens_on_Si": 0.4, "share_of_its_oxygens_on_Hf": 0.55}}, "Si_O_Si_bridges": 42, "oxygens_on_one_Si": 11, "O_O_bonds": 0}, "structure_from_the_learned_potentials": {"cell_angstrom": [10.5, 10.5, 29.0], "elements": "O Si O O Si O O O O O O O Si Si O O Si Si O O Si O O O O O O Si Si O Si Si O Si Si Si O Si O O O Si Si O O O O O Si Si O O Si Si O O O O O O Si O O O O Si O O O O Si O O O O Hf O O Hf O O O O O O O Hf O O O O O O Hf O O O O Hf O O O Hf Hf O O Hf Hf O O O O O O O O Hf O Hf O Hf Hf O Hf O Hf O Hf O Hf Hf O Hf O O Hf O Hf Hf O O Hf O Hf O Sr O Lu Sr O Lu O O O Sr O Lu O O Lu O Sr", "tags": "111010100010011100000100100111111011000101011111000100100001010010110010122222112211112221212122112212111122211111121222122221212111212122211211111111111111111111", "positions_angstrom": [[10.216, 4.151, 9.934], [1.916, 7.999, 14.742], [9.277, 10.107, 12.112], [10.174, 3.996, 5.343], [5.817, 4.124, 11.826], [6.128, 1.006, 5.821], [3.526, 1.96, 9.477], [4.032, 7.667, 8.444], [0.287, 7.834, 7.659], [8.171, 8.088, 8.008], [3.519, 1.114, 12.073], [9.475, 1.37, 5.734], [5.433, 10.312, 6.715], [3.579, 3.622, 9.562], [9.805, 8.583, 9.977], [3.057, 7.922, 15.906], [9.619, 8.668, 8.409], [2.504, 10.096, 6.977], [2.319, 4.42, 5.722], [2.261, 8.677, 6.175], [0.765, 8.012, 6.114], [6.87, 7.12, 10.084], [1.303, 0.606, 6.604], [10.314, 9.224, 5.504], [4.902, 9.65, 14.434], [5.412, 8.695, 6.398], [7.575, 3.194, 5.645], [1.698, 7.281, 11.886], [4.046, 0.896, 10.613], [4.866, 4.117, 10.452], [6.017, 8.468, 14.368], [7.148, 1.706, 11.348], [9.462, 1.423, 14.83], [4.936, 7.294, 7.14], [6.956, 7.059, 11.736], [0.864, 4.32, 11.077], [6.409, 2.52, 7.947], [6.594, 1.3, 9.008], [6.242, 6.45, 7.587], [2.279, 4.038, 10.373], [8.523, 5.543, 8.567], [9.579, 8.646, 11.571], [10.264, 0.127, 6.388], [7.926, 1.226, 9.961], [0.565, 3.516, 12.406], [1.813, 9.544, 14.3], [8.534, 7.453, 12.027], [5.686, 1.385, 10.439], [9.132, 2.937, 6.052], [0.816, 5.0, 5.975], [6.099, 10.469, 8.198], [2.605, 7.84, 10.651], [6.217, 2.586, 6.322], [9.75, 4.507, 8.441], [0.514, 8.308, 12.211], [9.269, 3.171, 7.656], [0.504, 5.069, 7.573], [4.152, 6.164, 6.264], [0.719, 6.55, 5.411], [4.252, 9.815, 10.28], [3.755, 4.588, 6.494], [0.945, 5.911, 11.491], [2.544, 9.824, 8.569], [3.454, 4.271, 8.058], [2.297, 7.043, 13.406], [7.463, 6.754, 8.58], [6.436, 5.583, 12.112], [7.196, 3.294, 11.395], [3.888, 0.28, 6.574], [4.923, 3.544, 5.996], [3.342, 8.721, 9.491], [9.679, 10.195, 7.851], [1.36, 9.998, 17.143], [2.837, 2.609, 21.637], [0.111, 2.601, 21.832], [4.241, 7.851, 22.127], [2.869, 0.852, 23.588], [8.12, 0.853, 23.588], [0.204, 4.166, 17.81], [4.038, 9.749, 17.798], [0.105, 6.098, 21.836], [8.115, 4.352, 23.603], [1.51, 8.156, 19.083], [5.762, 7.295, 15.543], [5.599, 1.237, 16.05], [3.629, 5.801, 17.966], [9.488, 4.348, 22.127], [2.865, 4.35, 23.598], [0.43, 0.846, 23.647], [1.526, 2.436, 17.77], [2.828, 6.095, 21.64], [8.218, 5.121, 14.918], [8.078, 6.095, 21.642], [7.338, 6.07, 16.3], [8.087, 2.611, 21.642], [0.111, 9.596, 21.828], [9.12, 0.903, 19.97], [1.562, 4.282, 19.476], [1.578, 2.6, 23.219], [8.117, 7.849, 23.592], [0.845, 4.39, 16.01], [5.676, 7.855, 23.657], [8.195, 6.015, 19.314], [0.29, 0.833, 18.173], [6.9, 4.46, 19.892], [9.457, 4.414, 20.01], [4.241, 4.352, 22.127], [6.829, 2.604, 23.224], [5.357, 9.6, 21.835], [9.026, 7.796, 20.003], [1.528, 0.744, 19.725], [5.161, 3.399, 13.09], [0.574, 6.157, 18.237], [4.033, 4.298, 20.062], [6.35, 6.46, 18.381], [0.426, 7.849, 23.652], [5.418, 4.433, 18.531], [5.681, 0.852, 23.65], [9.493, 7.847, 22.124], [5.674, 4.352, 23.656], [8.247, 9.603, 19.502], [4.246, 0.854, 22.123], [2.865, 7.848, 23.594], [6.825, 6.101, 23.227], [5.362, 2.604, 21.834], [8.228, 2.863, 19.523], [5.354, 6.103, 21.841], [2.854, 9.607, 19.502], [2.835, 9.599, 21.639], [2.352, 6.185, 19.472], [0.111, 7.983, 17.432], [6.585, 10.0, 18.649], [1.577, 9.596, 23.219], [6.656, 2.455, 18.388], [8.087, 9.599, 21.64], [2.738, 2.61, 19.488], [0.423, 4.347, 23.653], [9.498, 0.848, 22.122], [6.827, 9.6, 23.221], [4.122, 0.88, 19.918], [9.468, 2.403, 17.917], [1.573, 6.096, 23.223], [8.508, 4.708, 17.709], [5.351, 0.967, 17.989], [3.016, 1.65, 14.879], [10.363, 5.355, 14.061], [0.52, 7.504, 15.465], [8.387, 0.006, 13.929], [7.803, 2.845, 15.985], [3.904, 7.839, 19.909], [4.633, 7.608, 17.444], [4.133, 2.754, 18.004], [9.519, 9.693, 17.986], [6.083, 7.998, 12.747], [1.054, 1.315, 13.428], [7.514, 8.884, 14.794], [4.826, 1.368, 13.847], [6.9, 1.01, 12.749], [5.891, 4.591, 16.559], [3.104, 10.237, 15.843], [8.708, 7.219, 17.402], [3.231, 3.817, 15.948]]}, "structure_after_r2SCAN": {"cell_angstrom": [10.5, 10.5, 29.0], "elements": "O Si O O Si O O O O O O O Si Si O O Si Si O O Si O O O O O O Si Si O Si Si O Si Si Si O Si O O O Si Si O O O O O Si Si O O Si Si O O O O O O Si O O O O Si O O O O Si O O O O Hf O O Hf O O O O O O O Hf O O O O O O Hf O O O O Hf O O O Hf Hf O O Hf Hf O O O O O O O O Hf O Hf O Hf Hf O Hf O Hf O Hf O Hf Hf O Hf O O Hf O Hf Hf O O Hf O Hf O Sr O Lu Sr O Lu O O O Sr O Lu O O Lu O Sr", "tags": "111010100010011100000100100111111011000101011111000100100001010010110010122222112211112221212122112212111122211111121222122221212111212122211211111111111111111111", "positions_angstrom": [[10.178, 4.165, 9.935], [1.959, 8.074, 14.453], [9.268, 9.915, 12.375], [10.174, 3.996, 5.343], [5.734, 4.203, 11.725], [6.128, 1.006, 5.821], [3.775, 1.845, 9.262], [4.032, 7.667, 8.444], [0.287, 7.834, 7.659], [8.171, 8.088, 8.008], [3.568, 1.16, 11.94], [9.475, 1.37, 5.734], [5.433, 10.312, 6.715], [3.568, 3.478, 9.473], [9.755, 8.687, 9.998], [3.024, 8.058, 15.667], [9.619, 8.668, 8.409], [2.504, 10.096, 6.977], [2.319, 4.42, 5.722], [2.261, 8.677, 6.175], [0.765, 8.012, 6.114], [6.79, 7.15, 9.994], [1.303, 0.606, 6.604], [10.314, 9.224, 5.504], [5.007, 9.766, 14.209], [5.412, 8.695, 6.398], [7.575, 3.194, 5.645], [1.792, 7.184, 11.74], [4.143, 0.862, 10.526], [4.743, 4.12, 10.399], [5.959, 8.473, 14.068], [7.283, 1.861, 11.284], [9.778, 1.278, 14.903], [4.936, 7.294, 7.14], [6.887, 7.088, 11.614], [0.926, 4.186, 10.972], [6.409, 2.52, 7.947], [6.594, 1.3, 9.008], [6.242, 6.45, 7.587], [2.158, 3.485, 10.216], [8.523, 5.543, 8.567], [9.53, 8.556, 11.611], [10.264, 0.127, 6.388], [7.994, 1.35, 9.88], [0.519, 3.555, 12.358], [1.926, 9.574, 13.858], [8.472, 7.332, 11.908], [5.79, 1.355, 10.487], [9.132, 2.937, 6.052], [0.816, 5.0, 5.975], [6.099, 10.469, 8.198], [2.606, 7.966, 10.609], [6.217, 2.586, 6.322], [9.75, 4.507, 8.441], [0.413, 7.903, 12.124], [9.269, 3.171, 7.656], [0.504, 5.069, 7.573], [4.152, 6.164, 6.264], [0.719, 6.55, 5.411], [4.378, 9.794, 10.2], [3.755, 4.588, 6.494], [1.392, 5.738, 11.183], [2.544, 9.824, 8.569], [3.454, 4.271, 8.058], [2.425, 7.002, 13.239], [7.463, 6.754, 8.58], [6.208, 5.697, 12.024], [7.142, 3.451, 11.256], [3.888, 0.28, 6.574], [4.923, 3.544, 5.996], [3.389, 8.754, 9.458], [9.679, 10.195, 7.851], [1.581, 10.119, 16.946], [3.05, 2.867, 21.031], [0.325, 2.858, 21.226], [4.454, 8.108, 21.521], [3.083, 1.11, 22.982], [8.334, 1.11, 22.983], [0.395, 4.408, 17.276], [4.238, 10.016, 17.257], [0.318, 6.355, 21.23], [8.328, 4.609, 22.997], [1.605, 8.331, 18.788], [5.555, 7.25, 15.065], [6.283, 1.29, 15.499], [3.788, 5.972, 17.434], [9.701, 4.605, 21.522], [3.078, 4.607, 22.992], [0.644, 1.104, 23.041], [1.659, 2.652, 17.209], [3.042, 6.353, 21.034], [8.249, 5.4, 14.353], [8.292, 6.353, 21.036], [7.455, 6.424, 15.742], [8.301, 2.869, 21.036], [0.325, 9.853, 21.222], [9.33, 1.143, 19.354], [1.746, 4.489, 18.931], [1.792, 2.858, 22.614], [8.331, 8.106, 22.987], [1.05, 4.651, 15.479], [5.89, 8.113, 23.051], [8.387, 6.273, 18.719], [0.36, 1.133, 17.635], [7.092, 4.721, 19.302], [9.64, 4.669, 19.402], [4.454, 4.609, 21.521], [7.043, 2.861, 22.618], [5.571, 9.858, 21.23], [9.288, 8.067, 19.386], [1.659, 1.044, 19.189], [5.114, 3.508, 13.012], [0.741, 6.375, 17.735], [4.23, 4.49, 19.472], [6.51, 6.69, 17.808], [0.64, 8.107, 23.046], [5.602, 4.634, 17.951], [5.894, 1.109, 23.044], [9.706, 8.104, 21.518], [5.887, 4.609, 23.05], [8.417, 9.849, 18.921], [4.46, 1.111, 21.518], [3.079, 8.106, 22.989], [7.038, 6.358, 22.622], [5.576, 2.862, 21.229], [8.38, 3.129, 18.976], [5.568, 6.361, 21.235], [2.908, 9.886, 18.896], [3.049, 9.857, 21.033], [2.51, 6.388, 18.947], [0.238, 8.218, 17.097], [6.727, 10.228, 18.145], [1.791, 9.854, 22.614], [6.805, 2.688, 17.874], [8.301, 9.856, 21.034], [2.932, 2.825, 18.878], [0.637, 4.605, 23.048], [9.711, 1.106, 21.516], [7.041, 9.858, 22.616], [4.298, 1.13, 19.316], [9.602, 2.724, 17.379], [1.787, 6.353, 22.618], [8.706, 5.029, 17.085], [5.568, 1.184, 17.408], [3.259, 1.766, 14.687], [10.408, 5.642, 13.686], [0.514, 7.716, 15.114], [8.339, 0.046, 14.217], [7.992, 3.193, 15.471], [4.086, 8.098, 19.264], [4.772, 7.821, 17.104], [4.322, 2.95, 17.35], [9.607, 9.993, 17.345], [6.03, 8.186, 12.435], [1.115, 1.389, 13.297], [7.508, 8.593, 14.608], [5.029, 1.446, 13.663], [7.231, 1.244, 12.729], [6.096, 4.784, 16.011], [3.113, 10.32, 15.468], [8.824, 7.511, 16.944], [3.501, 4.226, 15.308]]}, "run_times": ["melt and quench of 2 cells with the learned potential PET-MAD, 64 runs (162 atoms): 1,963 to 6,374 s each on 4 vCPUs (AMD EPYC, Intel Xeon).", "r²SCAN relaxation, 128 runs (162 atoms): 132 to 959 s each on 16 vCPUs (AMD EPYC, Intel Xeon).", "HSE06 single point, 4 runs (162 atoms): 443 to 1,154 s each on 16 vCPUs (AMD EPYC, Intel Xeon)."]}